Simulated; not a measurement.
{"material": "amorphous In₃₈Sn₃₆Zn₂₆ oxide", "family": "amorphous oxide semiconductors", "design": {"base": "Zn", "second": "In", "second_percent": 38, "third": "Sn", "third_percent": 36, "fourth": null, "fourth_percent": 0}, "nominal_atomic_percent": {"In": 14.9, "O": 60.78, "Sn": 14.12, "Zn": 10.2}, "method": "One cell of this glass, which learned potentials quenched from the melt and DFT then relaxed. One cell's values scatter about the glass's. Springs kept the hot anions from pairing. So fast a quench leaves more disorder than a real glass has, and the composition may really crystallise or unmix. VASP then calculated the cells in r²SCAN+rVV10 at one k-point, without spin. A cell counts as relaxed if no force is over 0.15 eV/Å. A learned potential proposes how the ions follow a strain or a field, and directions in which it slides are pinned. That can leave one cell's modulus a fifth too high. The moduli are Voigt's averages, an upper bound. Neighbours are counted within 1.32 times the cation's usual distance to its three nearest anions, and their means are over the cations. The mean bond length averages each kind of bond's median. The formation energy is from the elements' crystals and molecules, whose runs had their own cutoff and k-meshes, with no correction. The electrons' responses are plain r²SCAN's. ε∞ is from our DFT code, by perturbation theory on a 3×3×3 mesh, with the cells as VASP had relaxed them. The ions' part of κ is VASP's, with Born charges from a finite field at one k-point. The spectrum is VASP's, of independent electrons on a 3×3×3 mesh, with the empty bands raised by HSE06's shift. Tauc's line is fitted where α is 30,000 to 200,000 per cm, and no gap is given where it ends well below the cells' lowest transitions. The index is at 633 nm, from our DFT code's ε∞, with that spectrum's dispersion.", "check_against_measurements": {"summary": "Against measurements on dense films and bulk glasses of oxides and oxynitrides, this method's mean error, and its root-mean-square error in a change, were: density 1% low and 5% (45 cases); Young's modulus 18% low and 21% (29 cases); index 1% high and 3% (34 cases); dielectric constant κ 3% low and 37% (76 cases); Tauc gap 13% low and 23% (31 cases, and 1 with no value). Over amorphous materials of all sorts, they were 1% high and 2% for 50 bond lengths, and 1% high and 13% for 53 coordination numbers. No formation energy or thermal conductivity was compared. Those cases had ε∞ from VASP's finite field at one k-point, so the index and κ with our DFT code's ε∞ haven't been compared with measurements.", "properties": {"density": {"bar": "met", "least_change_taken_as_resolved": "12%"}, "Young's modulus": {"bar": "missed, with an error in a change of 21% (23% among films), against a bar of 11% and 64% for predicting no change", "least_change_taken_as_resolved": "26%"}, "refractive index": {"bar": "missed, with an error in a change of 4.1% among films, against a bar of 3.5% and 19% for predicting no change", "least_change_taken_as_resolved": "7%"}, "dielectric constant κ": {"bar": "missed, with an error in a change of 37% (45% among films), against a bar of 15% and 90% for predicting no change", "least_change_taken_as_resolved": "57%"}, "mean bond length": {"bar": "missed, with an error in a change of 2.7% among films, against a bar of 2% and 22% for predicting no change", "least_change_taken_as_resolved": "4%"}, "mean coordination number": {"bar": "missed, with an error in a change of 13% (15% among films), against a bar of 10% and 69% for predicting no change", "least_change_taken_as_resolved": "17%"}}}, "atoms_in_the_cell": {"In": 14, "O": 59, "Sn": 14, "Zn": 10}, "density_g_per_cm3": 6.766, "youngs_modulus_gpa": 121.162, "mean_coordination": 5.526, "mean_bond_length_angstrom": 2.095, "formation_energy_ev_per_atom": -1.745, "static_dielectric_constant": 20.719, "refractive_index": 2.22, "bulk_modulus_gpa": 118.651, "shear_modulus_gpa": 45.556, "electronic_dielectric_constant": 4.571, "hse06_gap_between_levels_at_gamma_ev": 2.007, "failures": [], "structure_from_the_learned_potential": {"cubic_cell_side_angstrom": 10.62, "positions_angstrom": {"In": [[3.98, 4.397, 2.051], [2.903, 6.287, 8.825], [5.449, 2.746, 4.5], [0.634, 9.842, 1.737], [5.507, 4.266, 7.871], [8.119, 1.03, 3.108], [5.285, 0.936, 9.262], [2.952, 10.411, 4.476], [6.741, 3.11, 0.795], [4.359, 8.544, 7.127], [0.945, 8.324, 6.381], [10.389, 2.115, 0.423], [6.733, 0.381, 6.167], [10.567, 6.069, 4.052]], "O": [[1.489, 1.715, 7.924], [7.032, 4.004, 9.351], [0.926, 3.723, 9.966], [4.668, 7.891, 4.488], [3.936, 6.376, 6.767], [2.762, 5.202, 0.437], [0.602, 9.688, 8.349], [4.658, 0.971, 5.607], [3.659, 5.502, 3.799], [4.26, 2.719, 0.646], [4.0, 10.573, 0.254], [9.691, 7.454, 5.595], [6.673, 5.856, 6.904], [0.972, 3.331, 1.884], [6.234, 4.639, 4.41], [7.29, 7.276, 3.362], [1.934, 4.599, 7.517], [9.292, 0.611, 1.421], [8.4, 0.012, 7.535], [9.405, 4.83, 8.095], [8.999, 5.007, 5.082], [9.759, 1.937, 8.999], [10.253, 6.21, 10.457], [1.72, 6.835, 5.046], [3.612, 8.325, 9.137], [6.316, 1.982, 7.594], [1.171, 4.232, 4.664], [4.051, 2.766, 8.609], [9.233, 8.86, 0.105], [1.401, 8.568, 0.113], [9.897, 2.064, 3.734], [7.393, 1.98, 4.926], [7.483, 6.643, 0.205], [4.596, 7.613, 1.698], [3.67, 0.146, 8.151], [5.983, 4.834, 1.655], [2.039, 8.99, 3.196], [3.653, 2.718, 3.29], [4.748, 5.579, 9.365], [1.091, 7.098, 8.127], [7.41, 9.968, 4.265], [9.273, 5.839, 2.368], [9.832, 8.704, 2.839], [6.264, 9.004, 6.695], [4.121, 3.643, 6.1], [2.734, 9.297, 6.176], [7.03, 1.401, 10.316], [4.6, 10.312, 3.117], [8.798, 7.46, 8.301], [1.26, 0.621, 0.146], [10.011, 2.488, 6.543], [8.884, 3.702, 0.617], [6.21, 1.869, 2.447], [6.969, 9.188, 1.551], [10.55, 10.06, 5.66], [1.328, 6.4, 2.434], [2.03, 1.505, 5.326], [2.015, 0.842, 2.679], [6.293, 9.594, 9.531]], "Sn": [[0.345, 3.46, 8.025], [10.325, 0.618, 7.292], [8.541, 5.205, 9.928], [5.964, 8.793, 3.237], [2.697, 5.118, 5.676], [8.491, 7.7, 1.692], [2.341, 10.025, 9.575], [4.01, 1.174, 1.909], [8.614, 6.14, 6.709], [3.024, 7.32, 3.208], [0.806, 5.118, 1.021], [1.244, 2.456, 3.716], [10.496, 8.011, 9.449], [3.282, 1.831, 6.928]], "Zn": [[5.567, 6.234, 0.354], [7.854, 10.317, 0.178], [5.526, 6.217, 5.262], [7.528, 5.3, 3.225], [9.157, 9.129, 4.634], [5.002, 8.813, 0.137], [7.516, 8.916, 8.21], [2.9, 3.414, 9.991], [8.965, 3.113, 5.099], [7.913, 2.129, 8.63]]}}, "structure_relaxed_by_dft": {"cubic_cell_side_angstrom": 10.61, "positions_angstrom": {"In": [[3.974, 4.404, 2.05], [2.896, 6.277, 8.837], [5.446, 2.736, 4.499], [0.632, 9.838, 1.743], [5.492, 4.274, 7.864], [8.106, 1.029, 3.1], [5.288, 0.926, 9.248], [2.955, 10.397, 4.483], [6.727, 3.109, 0.781], [4.356, 8.525, 7.124], [0.94, 8.315, 6.375], [10.376, 2.109, 0.422], [6.733, 0.369, 6.165], [10.548, 6.071, 4.05]], "O": [[1.49, 1.706, 7.92], [7.026, 4.002, 9.335], [0.919, 3.72, 9.956], [4.657, 7.893, 4.487], [3.931, 6.366, 6.768], [2.756, 5.201, 0.428], [0.594, 9.68, 8.345], [4.655, 0.958, 5.602], [3.671, 5.5, 3.804], [4.265, 2.725, 0.643], [4.001, 10.574, 0.255], [9.672, 7.46, 5.606], [6.661, 5.853, 6.897], [0.973, 3.324, 1.881], [6.248, 4.615, 4.416], [7.276, 7.263, 3.364], [1.923, 4.596, 7.504], [9.301, 0.602, 1.432], [8.402, 10.589, 7.509], [9.399, 4.816, 8.084], [9.012, 5.007, 5.097], [9.745, 1.926, 8.987], [10.25, 6.208, 10.445], [1.714, 6.83, 5.045], [3.602, 8.32, 9.14], [6.31, 1.973, 7.582], [1.18, 4.237, 4.641], [4.048, 2.767, 8.607], [9.223, 8.851, 0.107], [1.396, 8.571, 0.119], [9.877, 2.073, 3.723], [7.387, 1.967, 4.923], [7.476, 6.637, 0.218], [4.593, 7.601, 1.695], [3.665, 0.147, 8.138], [5.982, 4.831, 1.659], [2.041, 8.988, 3.189], [3.646, 2.723, 3.287], [4.756, 5.595, 9.351], [1.094, 7.089, 8.125], [7.4, 9.958, 4.262], [9.265, 5.831, 2.36], [9.836, 8.678, 2.848], [6.264, 8.978, 6.681], [4.117, 3.638, 6.091], [2.729, 9.283, 6.18], [7.034, 1.398, 10.299], [4.602, 10.311, 3.115], [8.786, 7.427, 8.316], [1.277, 0.642, 0.146], [10.012, 2.484, 6.52], [8.872, 3.701, 0.612], [6.207, 1.868, 2.441], [6.974, 9.186, 1.557], [10.558, 10.063, 5.636], [1.331, 6.393, 2.433], [2.028, 1.508, 5.326], [2.011, 0.845, 2.676], [6.276, 9.575, 9.517]], "Sn": [[0.345, 3.449, 8.016], [10.315, 0.616, 7.276], [8.533, 5.213, 9.911], [5.958, 8.79, 3.235], [2.695, 5.115, 5.67], [8.488, 7.694, 1.696], [2.338, 10.026, 9.565], [4.0, 1.179, 1.91], [8.602, 6.132, 6.708], [3.019, 7.314, 3.206], [0.8, 5.11, 1.024], [1.234, 2.452, 3.718], [10.49, 8.006, 9.442], [3.281, 1.832, 6.923]], "Zn": [[5.557, 6.245, 0.354], [7.848, 10.305, 0.169], [5.526, 6.207, 5.241], [7.49, 5.29, 3.178], [9.147, 9.126, 4.639], [4.978, 8.802, 0.129], [7.506, 8.887, 8.209], [2.881, 3.387, 9.987], [8.931, 3.121, 5.096], [7.906, 2.153, 8.615]]}}, "run_times": ["r²SCAN response to a field in our DFT code, 4 runs (97 to 102 atoms): 27 to 31 s each on one H100."]}